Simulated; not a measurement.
{"formula": "Ta2Nb3Fe", "space_group": "Cmmm", "property": "relaxed structure and formation energy", "method": {"name": "r²SCAN", "program": "dft", "known_error": "On magnetic metals in our tests, it missed measured formation enthalpies by 0.08 eV per atom and volumes by 2% on average. Its competing phases and elements may have used any of our builds. Put on one zero, their energies agreed within 0.13 meV per atom in nine of ten, but about one magnetic run in fifty ended in another state."}, "notes": ["A learned potential took the relaxation's first steps, and DFT finished it. No distortion of lower symmetry was looked for, except any that an order of spins or orbitals brings, so the crystal may be unstable against one.", "The values with spin–orbit coupling rest on a further run, with no atom moved and the spins started along c. All the others leave it out.", "The hull is built from a list of measured and predicted phases of these elements, in the same method. Most of those were relaxed by a learned potential and then loosely by DFT, which in a few left the potential's cell as it was.", "In our tests the cohesive energies of 22 transition metals missed by 0.4 eV per atom on average, and a compound carries its elements' errors in proportion.", "The states at the Fermi level are averaged over about 0.1 eV.", "A label such as Nb1 counts that element's sites, in the structure's order.", "The formation energy is relative to bcc Ta, bcc Nb and ferromagnetic bcc Fe.", "Our list of phases has no other structure of this formula, so none was compared.", "r²SCAN puts the magnetic metals Cr, Fe and Co too low in energy beside many of their compounds, so one that has been made can seem unstable, most of all where that element is among its competing phases. In our tests, the formation energies of CoSb, Co₂P, Zr₂Co, HfCo₂, FeGe, FeSi and Cr₃Si lay about 0.1 to 0.2 eV per atom above measured ones, but those of Pt's alloys with Cr or Fe (CrPt₃, FePt, FePt₃ and Fe₃Pt) lay about as far below.", "r²SCAN can give a metal moments that are too large, or that the real one lacks, and can choose the wrong order."], "values": {"formation_energy_eV_per_atom": 0.039, "energy_above_hull_meV_per_atom": 74, "cohesive_energy_eV_per_atom": 6.61, "band_gap_eV": 0.0, "states_at_fermi_level_per_eV_per_atom": 0.86, "unenhanced_sommerfeld_coefficient_mJ_per_K2_per_mol_of_atoms": 2.03, "density_g_per_cm3": 11.44, "volume_Å3_per_atom": 16.85, "magnetic_order": "antiferromagnetic", "kind_of_order_is_decided_in_this_method": true, "net_moment_μB_per_formula_unit": 0.0, "formation_energy_with_spin_orbit_eV_per_atom": 0.035, "band_gap_with_spin_orbit_eV": 0.0, "states_at_fermi_level_with_spin_orbit_per_eV_per_atom": 0.86, "dimensions_of_bonding": 3, "is_polar": false, "nearest_neighbours_Å": {"Ta–Fe": 2.68, "Nb–Nb": 2.72}, "neighbours": {"Ta": "2 Fe at 2.68 Å, 8 Nb (6 at 2.85 and 2 at 3.16 Å) and 4 Ta (2 at 3.26 and 2 at 3.34 Å)", "Nb1": "6 Nb (4 at 2.72 and 2 at 3.26 Å), 4 Fe at 2.84 Å and 4 Ta at 3.16 Å", "Nb2": "6 Nb (2 at 2.72, 2 at 3.26 and 2 at 3.27 Å), 6 Ta at 2.85 Å and 2 Fe at 3.20 Å", "Fe": "4 Ta at 2.68 Å and 8 Nb (4 at 2.84 and 4 at 3.20 Å)"}, "shortest_distances_of_other_pairs_Å": {"Fe–Fe": 3.26}, "lowest_mixture_of_other_formulas": [{"formula": "Ta3Nb13", "space_group": "Amm2", "share_of_atoms": 0.549, "formation_energy_eV_per_atom": -0.003, "structure_is_from": "Alexandria"}, {"formula": "Ta7Fe6", "space_group": "R-3m", "share_of_atoms": 0.361, "formation_energy_eV_per_atom": -0.089, "structure_is_from": "the Materials Project"}, {"formula": "Ta2Nb3", "space_group": "C2/m", "share_of_atoms": 0.09, "formation_energy_eV_per_atom": -0.005, "structure_is_by_analogy": true}], "energy_above_that_mixture_meV_per_atom": 74}, "structure": {"cell": {"a": 4.666, "b": 13.311, "c": 3.256}, "sites": [["Ta", "4i", 0, 0.3397, 0], ["Nb", "2a", 0, 0, 0], ["Nb", "4j", 0, 0.1641, 0.5], ["Fe", "2c", 0.5, 0, 0.5]], "relaxed_in": "r²SCAN", "before_relaxation": {"source": "a calculated one from the Alexandria database", "space_group": "Cmmm", "cell": {"a": 4.697, "b": 13.433, "c": 3.23}, "sites": [["Ta", "4i", 0, 0.3421, 0], ["Nb", "2a", 0, 0, 0], ["Nb", "4j", 0, 0.1651, 0.5], ["Fe", "2c", 0.5, 0, 0.5]]}}, "run_times": {"relaxation_and_ground_state": ["The learned potential PET-OMat, first guess at the structure, which DFT may not use (6 atoms): 12 s on 4 vCPUs (AMD EPYC).", "r²SCAN single point, 7 runs (6 atoms): from 8 s (105 k-points, spin-polarised) to 18 s (600 k-points, spin-polarised, light settings) on 4 vCPUs (Intel Xeon), summing to 91 s.", "r²SCAN single point, 12 runs (spin-polarised): from 8 s (12 atoms, 192 k-points, light settings) to 32 s (24 atoms, 150 k-points, light settings) on 16 vCPUs, summing to 2.8 min.", "r²SCAN relaxation, 3 runs (spin-polarised, 6 steps): from 10 s (6 atoms, 384 k-points) to 20 s (12 atoms, 192 k-points) on 16 vCPUs (AMD EPYC), summing to 43 s.", "r²SCAN single point with band energies (12 atoms, 468 k-points, bands at 216 k-points, spin-polarised): 31 s on 16 vCPUs (AMD EPYC).", "r²SCAN single point with density of states (12 atoms, 120 k-points, 960-point k-mesh for the density of states, spin-polarised): 19 s on 16 vCPUs (AMD EPYC).", "r²SCAN+SOC single point with density of states (12 atoms, 120 k-points, 960-point k-mesh for the density of states): 90 s on 16 vCPUs (Intel Xeon).", "Together these used 1.7 vCPU-hours."]}}